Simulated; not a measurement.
{"formula": "CrCoRh2", "space_group": "I4/mmm", "property": "orbital make-up of the electronic states", "method": {"name": "r²SCAN, with Löwdin's projections of the states", "program": "our DFT code", "known_error": "In our tests on 61 crystals, our DFT code and VASP agreed within 0.05 eV on a centre and 1 point on a share nine times in ten, but another choice of orbitals often changes a share by 10 to 60% of itself, and typically moves a centre by 0.1 eV, or by 0.3 for an early metal's d and 0.7 for a metal's p."}, "notes": ["Our DFT code projects the states on free atoms' orbitals, made orthogonal by Löwdin's method, and our own script averages over energy, so counts and shares are approximate.", "A shell's centre is the mean energy of the middle 80% of its filled states, over all its element's atoms, and its marks are the means around their 10% and 90% points. Its count includes its share of the bonds, so a formally empty shell has one too.", "Energies are from the Fermi level, and states are counted down to −12 eV, or −17 for Cr 3d. A shell may have gaps between its marks, so its centre is a mean and needn't be a level. Weight in a distant band can pull a mark far out, and the centre too.", "Densities of states are of both spins, and are converged to about 5%, except beside narrow peaks and in dips. Those at the Fermi level are averaged over about 0.1 eV, so beside a steep edge they take in its tail.", "The rest of the states lies in shells that aren't named, such as most elements' outer s, or in no orbital, as between the atoms. Most metals' empty p shells aren't projected on, so their neighbours' counts and shares take in part of that weight.", "The remaining notes are on the crystal's structure and ground state.", "r²SCAN puts the magnetic metals Cr, Fe and Co too low in energy beside many of their compounds, so one that has been made can seem unstable, most of all where that element is among its competing phases.", "r²SCAN can give a metal moments that are too large, or that the real one lacks, and can choose the wrong order."], "structure": {"cell": {"a": 3.857, "c": 7.076}, "sites": [["Cr", "2a", 0, 0, 0], ["Co", "2b", 0, 0, 0.5], ["Rh", "4d", 0, 0.5, 0.25]], "relaxed_in": "r²SCAN", "starting_structure": "a calculated one from the Alexandria database"}, "values": {"filled_shells": {"Cr 3d": {"electrons_per_atom": 4.9, "centre_eV": -2.31, "lower_mark_eV": -4.8, "upper_mark_eV": -0.5}, "Co 3d": {"electrons_per_atom": 7.6, "centre_eV": -2.97, "lower_mark_eV": -4.9, "upper_mark_eV": -0.8}, "Rh 4d": {"electrons_per_atom": 8.3, "centre_eV": -3.01, "lower_mark_eV": -5.1, "upper_mark_eV": -0.9}}, "states_at_the_fermi_level_per_eV_per_atom": 0.72, "mean_states_per_eV_per_atom_in_ranges_from_the_fermi_level": {"−1.5 to 0 eV": 1.27, "−0.3 to 0 eV": 0.74, "0 to 0.3 eV": 0.71, "0 to 1.5 eV": 0.99}, "shares_at_the_fermi_level_percent": {"Rh 4d": 38, "Co 3d": 24, "Cr 3d": 23, "the rest": 15}, "states_at_the_fermi_level_per_eV_per_atom_of_its_element": {"Cr 3d": 0.67, "Co 3d": 0.68, "Rh 4d": 0.55}}, "ground_state": {"method": "r²SCAN", "program": "our DFT code", "energy_above_hull_meV_per_atom": 46, "magnetic_order": "ferrimagnetic"}, "notes_on_the_results": {"notes": ["Within 1.5 eV of the Fermi level the density of states, per eV and atom and averaged over about 0.1 eV, is highest (1.71) at −1.15 eV. Within 1.5 eV of the Fermi level it is lowest (0.42) at the upper end of that range."]}, "run_times": {"this_property": ["Our DFT code, r²SCAN single point with density of states (4 atoms, 11×11×11 k-mesh, 19×19×19 k-mesh for the density of states, spin-polarised): 20 s on 16 vCPUs (AMD EPYC)."]}}